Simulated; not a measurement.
{"formula": "Mg3Al2", "space_group": "P4_132", "property": "plasma frequency and Fermi velocity", "method": {"name": "r²SCAN", "program": "The DFT code and BoltzTraP2 26.3.1", "known_error": "In our tests on 28 metals, its plasma frequencies missed the measured ones by 13% in the median and were mostly too high, most of all in the magnets Fe and FeSn, at 1.7 and 2.6 times the measured."}, "notes": ["BoltzTraP2 interpolated the bands from 1012 irreducible k-points. The sums over the Fermi surface are at 300 K, without spin–orbit coupling. The plasma frequency is Drude's, unscreened. All electrons are taken to have one mean free path λ, which isn't calculated. Correlations that make electrons heavier are left out."], "values": {"plasma_frequency_eV": 5.23, "rms_fermi_velocity_1e5_m_per_s": 7.52, "resistivity_times_mean_free_path_1e-16_ohm_m2": 14.6}, "structure": {"cell": {"a": 7.334}, "sites": [["Mg", "12d", 0.125, 0.2042, 0.4542], ["Al", "8c", 0.068, 0.068, 0.068]], "relaxed_in": "r²SCAN", "starting_structure": "a calculated one from the Open Quantum Materials Database"}, "ground_state": {"method": "r²SCAN", "program": "dft", "energy_above_hull_meV_per_atom": 0, "magnetic_order": "none"}, "notes_on_the_results": {"notes": ["On their own k-mesh, these sums have 0.36 states per eV and atom at the Fermi level."]}, "run_times": {"this_property": ["r²SCAN single point with band energies (20 atoms, 108 k-points, bands at 19 k-points): 21 s on 4 vCPUs (AMD EPYC).", "r²SCAN single point with band energies, 10 runs (20 atoms, 108 k-points): from 11 s (bands at 35 k-points) to 1.8 min (bands at 1,012 k-points) on 16 vCPUs (AMD EPYC), summing to 7.2 min.", "BoltzTraP2, band interpolation and Boltzmann transport, 6 runs (20 atoms, 12 bands): from 6 s (19 irreducible k-points) to 36 s (1,012 irreducible k-points) on 4 vCPUs (AMD EPYC), summing to 96 s.", "Together these used 2.0 vCPU-hours."]}}